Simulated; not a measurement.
{"formula": "KGdNb6Cl18", "space_group": "R3", "property": "magnetic ground state among collinear orders", "method": {"name": "r²SCAN+rVV10", "program": "dft", "known_error": "On compounds whose moments are Gd's in our tests, it told rightly whether a magnet has a net moment or is an antiferromagnet in 74 of 88, and gave a net moment to 14 of the 68 antiferromagnets. Its competing phases and elements may have used any of our builds. Put on one zero, their energies agreed within 0.13 meV per atom in nine of ten, but about one magnetic run in fifty ended in another state."}, "notes": ["The moments are spins alone, and a site's is that within a sphere whose radius is about 0.4 of its atom's shortest bond.", "The gap of a halide in r²SCAN+rVV10 is typically 25 to 35% too narrow, by our tests."], "caution": "Some of these results are doubtful; see the notes after them.", "values": {"magnetic_order": "ferromagnetic", "kind_of_order_is_decided_in_this_method": false, "net_moment_μB_per_formula_unit": 7.0, "magnetisation_T": 0.13, "site_moments_μB": {"Gd": 6.94}}, "structure": {"cell": {"a": 9.247, "c": 25.455}, "sites": [["K", "3a", 0, 0, -0.0007], ["Gd", "3a", 0, 0, 0.2765], ["Nb", "9b", 0.0379, 0.1975, 0.8244], ["Nb", "9b", 0.1749, 0.7058, 0.3981], ["Cl", "9b", 0.0354, 0.2526, 0.2177], ["Cl", "9b", 0.0457, 0.2331, 0.6675], ["Cl", "9b", 0.0571, 0.2454, 0.4451], ["Cl", "9b", 0.1177, 0.7062, 0.0047], ["Cl", "9b", 0.145, 0.7228, 0.7772], ["Cl", "9b", 0.1456, 0.7117, 0.555]], "relaxed_in": "r²SCAN+rVV10", "starting_structure": "a calculated one from the Materials Project"}, "ground_state": {"method": "r²SCAN+rVV10", "program": "dft", "energy_above_hull_meV_per_atom": 0}, "notes_on_the_results": {"notes": ["The magnetic order is undecided, since the lowest states are too close to rank with confidence. One of them has opposed spins and no net moment, and the values are for another. The spins lie 9.2 Å or more apart and hardly couple, so they would be paramagnetic at all but the lowest temperatures.", "This is the lowest state found from four collinear starts. With the full k-points, and relaxed only where that promised a gain, the best other state, in which the share of Gd–Gd pairs that are opposed is 2/3 at 9.25 Å and 1/3 at 10.02 Å, lies within 0.1 meV per Gd of it."]}}